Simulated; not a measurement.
{"formula": "AgInTe2", "space_group": "I-42d", "property": "spin–orbit splittings at the band edges", "method": {"name": "r²SCAN with spin–orbit coupling", "program": "dft", "known_error": "In our tests on 11 semiconductors with no atom heavier than tellurium, r²SCAN's split-off energies were typically 5% under the measured ones (in Carrier and Wei, arXiv:cond-mat/0403409), while its gaps are usually too narrow, and its spin splittings have had only one test against measurement (Sakano et al., arXiv:1205.3005)."}, "notes": ["The bands, and so the gap, were made self-consistent with spin–orbit coupling, with no atom moved.", "The remaining notes are on the crystal's structure and ground state.", "r²SCAN+rVV10 puts Cu's and Ag's filled d levels too high, so such a compound's gap is typically 0.6 to 1.1 eV too narrow, and can close.", "With spin–orbit coupling a gap in r²SCAN+rVV10 is usually too narrow, so it needn't be nearer the real one than the gap without."], "caution": "Some of these results are doubtful; see the notes after them.", "structure": {"cell": {"a": 6.481, "c": 12.74}, "sites": [["Ag", "4a", 0, 0, 0], ["In", "4b", 0, 0, 0.5], ["Te", "8d", 0.2459, 0.25, 0.125]], "relaxed_in": "r²SCAN+rVV10", "starting_structure": "a measured one from the Crystallography Open Database"}, "values": {"r²SCAN_gap_without_the_coupling_eV": 0.59, "r²SCAN_gap_with_the_coupling_eV": 0.4, "valence_top_at": "Γ", "conduction_bottom_at": "Γ", "valence_split_off_energy_eV": 0.65, "valence_spin_splitting_meV": 2, "valence_spin_splitting_coefficient_α_eV_Å": 0.23, "conduction_spin_splitting_meV": 0, "conduction_spin_splitting_coefficient_α_eV_Å": "under 0.05"}, "measured": ["The measured band gap is 1.04 eV, at an unstated temperature, taken here to be of the form with space group I-42d (quoted by Ghosh et al., arXiv:2401.16805, 2024).", "A measured gap includes the effects of vibrations and of spin–orbit coupling, which usually narrow it, and an optical one is lower again by the exciton's binding. Where the gap is indirect, a value that isn't said to be direct or indirect may be the lowest direct gap.", "Measured: band gap 0.96 eV (chalcopyrite).", "Measured: band gap 0.96 eV."], "ground_state": {"method": "r²SCAN+rVV10", "program": "dft", "energy_above_hull_meV_per_atom": 0, "magnetic_order": "none"}, "notes_on_the_results": {"notes": ["r²SCAN's gap with the coupling, 0.40 eV, is well under HSE06's with spin–orbit coupling, 0.76, which can make the spin splittings many times too large.", "Without the coupling, the valence edge at Γ has three levels within 99 meV. With it, the second pair of levels there lies 63 meV lower than the first, and the third 685 meV lower. That fits one threefold level which the crystal field has split, with a split-off energy of 648 meV, though the levels' orbitals weren't examined.", "Without the coupling, the conduction edge isn't a threefold level that lies clear of the other bands, so it gets no split-off energy.", "Spins at the valence edge: the band's two branches lie 2.3 meV apart. The edge lies 0.005 Å⁻¹ from Γ, where time reversal makes them meet, and under 1 meV higher than the band there. Near Γ they part by 2αk, with a linear coefficient α of 0.23 eV Å across [0 0 1] and next to nothing along it. The spins turn the opposite way to k as k goes round the point, in Dresselhaus's pattern. Their component along any one axis makes up at most 50% of their squared length, with each direction of k weighted by its splitting squared.", "Spins at the conduction edge: the band's two branches lie within 1 meV of each other. Near Γ they have no splitting that is linear in k, or one with a coefficient under 0.05 eV Å."]}, "run_times": {"this_property": ["r²SCAN single point, 2 runs (8 atoms): 4 s (32 k-points) and 7 s (147 k-points) on 4 vCPUs (AMD EPYC).", "r²SCAN single point with band energies, 2 runs (8 atoms, 5×5×5 k-mesh): 19 s (bands at 3 k-points) and 52 s (bands at 61 k-points) on 4 vCPUs (Intel Xeon).", "r²SCAN+SOC single point with band energies (8 atoms, 75 k-points, with a search for the band edges): 2.3 min on 16 vCPUs (Intel Xeon).", "Together these used 42 vCPU-minutes."]}}